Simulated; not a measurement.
{"material": "amorphous Al₇₄La₁₉Si₇ oxide", "family": "amorphous high-κ oxides", "design": {"base": "Al", "second": "La", "second_percent": 19, "third": "Si", "third_percent": 7, "fourth": null, "fourth_percent": 0, "nitrogen": 0}, "nominal_atomic_percent": {"Al": 29.19, "La": 7.5, "O": 60.55, "Si": 2.76}, "method": "One cell of this glass, which learned potentials quenched from the melt and DFT then relaxed. One cell's values scatter about the glass's. Springs kept the hot anions from pairing. So fast a quench leaves more disorder than a real glass has, and the composition may really crystallise or unmix. VASP then calculated the cells in r²SCAN+rVV10 at one k-point, without spin. A cell counts as relaxed if no force is over 0.15 eV/Å. A learned potential proposes how the ions follow a strain or a field, and directions in which it slides are pinned. That can leave one cell's modulus a fifth too high. The moduli are Voigt's averages, an upper bound. Neighbours are counted within 1.32 times the cation's usual distance to its three nearest anions, and their means are over the cations. The mean bond length averages each kind of bond's median. The formation energy is from the elements' crystals and molecules, whose runs had their own cutoff and k-meshes, with no correction. The electrons' responses are plain r²SCAN's. The spectrum is of independent electrons on a finer mesh, with the empty bands raised by HSE06's shift. Tauc's line is fitted where α is 30,000 to 200,000 per cm, and no gap is given where it ends well below the cells' lowest transitions. The index is at 633 nm, from ε∞ in a finite field, with that spectrum's dispersion.", "check_against_measurements": {"summary": "Against measurements on dense films and bulk glasses of oxides and oxynitrides, this method's mean error, and its root-mean-square error in a change, were: density 1% low and 5% (45 cases); Young's modulus 18% low and 21% (29 cases); index 1% high and 3% (34 cases); dielectric constant κ 3% low and 37% (76 cases); Tauc gap 13% low and 23% (31 cases, and 1 with no value). Over amorphous materials of all sorts, they were 1% high and 2% for 50 bond lengths, and 1% high and 13% for 53 coordination numbers. No formation energy or thermal conductivity was compared.", "properties": {"density": {"bar": "met", "least_change_taken_as_resolved": "12%"}, "Young's modulus": {"bar": "missed, with an error in a change of 21% (23% among films), against a bar of 11% and 64% for predicting no change", "least_change_taken_as_resolved": "26%"}, "refractive index": {"bar": "missed, with an error in a change of 4.1% among films, against a bar of 3.5% and 19% for predicting no change", "least_change_taken_as_resolved": "7%"}, "dielectric constant κ": {"bar": "missed, with an error in a change of 37% (45% among films), against a bar of 15% and 90% for predicting no change", "least_change_taken_as_resolved": "57%"}, "Tauc gap": {"bar": "missed, with an error in a change of 23%, against a bar of 9% and 39% for predicting no change", "least_change_taken_as_resolved": "26%"}, "mean bond length": {"bar": "missed, with an error in a change of 2.7% among films, against a bar of 2% and 22% for predicting no change", "least_change_taken_as_resolved": "4%"}, "mean coordination number": {"bar": "missed, with an error in a change of 13% (15% among films), against a bar of 10% and 69% for predicting no change", "least_change_taken_as_resolved": "17%"}}}, "atoms_in_the_cell": {"Al": 29, "La": 7, "O": 60, "Si": 3}, "density_g_per_cm3": 3.916, "youngs_modulus_gpa": 122.4, "mean_coordination": 5.077, "mean_bond_length_angstrom": 2.007, "formation_energy_ev_per_atom": -3.318, "static_dielectric_constant": 11.697, "refractive_index": 1.751, "tauc_gap_ev": 6.343, "bulk_modulus_gpa": 88.881, "shear_modulus_gpa": 48.171, "electronic_dielectric_constant": 3.019, "hse06_gap_between_levels_at_gamma_ev": 5.569, "failures": [], "structure_from_the_learned_potential": {"cubic_cell_side_angstrom": 10.585, "positions_angstrom": {"Al": [[9.458, 5.056, 3.768], [3.389, 6.954, 5.483], [10.411, 4.671, 9.253], [6.532, 2.125, 2.126], [2.0, 8.746, 1.672], [3.54, 5.864, 2.279], [7.707, 4.024, 7.951], [2.403, 2.343, 9.286], [0.479, 6.452, 6.561], [1.12, 6.716, 3.884], [8.037, 1.203, 5.978], [1.641, 10.221, 9.48], [0.963, 4.407, 1.369], [3.025, 1.931, 6.336], [10.124, 1.556, 8.374], [4.975, 2.922, 8.751], [8.992, 10.314, 3.45], [9.194, 7.998, 5.357], [3.928, 0.371, 1.014], [9.854, 10.026, 0.189], [7.174, 4.187, 5.463], [6.647, 9.588, 1.524], [3.977, 3.454, 1.273], [9.891, 7.858, 8.68], [4.823, 7.719, 0.835], [7.886, 8.328, 10.21], [9.589, 1.9, 1.176], [10.127, 6.845, 1.42], [4.158, 8.851, 9.108]], "La": [[7.221, 4.886, 0.616], [0.9, 9.949, 6.429], [6.656, 7.087, 3.436], [1.649, 1.444, 3.285], [2.977, 5.59, 8.993], [4.636, 10.141, 4.256], [6.163, 7.063, 7.201]], "O": [[3.824, 3.322, 10.043], [7.725, 4.778, 3.951], [5.171, 6.074, 1.617], [5.268, 8.687, 2.44], [3.6, 2.459, 4.788], [0.534, 5.232, 2.928], [8.49, 1.111, 4.319], [9.588, 7.964, 0.137], [9.853, 0.3, 1.964], [9.367, 0.719, 7.047], [4.601, 7.18, 9.558], [9.802, 1.27, 10.112], [0.401, 2.808, 1.673], [8.111, 2.677, 1.569], [5.731, 3.32, 1.115], [2.894, 6.4, 3.832], [3.047, 7.391, 1.262], [5.737, 1.39, 8.533], [1.278, 1.107, 8.375], [4.776, 7.973, 5.19], [4.518, 9.456, 0.128], [6.689, 7.782, 0.678], [1.668, 7.464, 5.622], [2.342, 10.501, 4.82], [6.123, 4.227, 8.763], [5.419, 4.431, 5.313], [0.29, 6.26, 8.428], [8.688, 4.317, 9.393], [1.262, 3.694, 9.6], [2.663, 4.755, 1.169], [5.954, 2.383, 3.763], [3.404, 2.896, 7.769], [7.529, 2.823, 6.578], [1.192, 4.848, 6.415], [5.774, 0.573, 1.681], [1.285, 2.18, 5.913], [3.421, 1.913, 1.86], [10.079, 6.479, 4.842], [2.942, 10.086, 2.311], [8.77, 6.194, 2.294], [10.063, 7.95, 6.887], [10.459, 9.542, 8.97], [10.135, 3.266, 7.645], [7.519, 7.8, 5.437], [0.015, 5.486, 0.348], [2.911, 0.819, 10.128], [9.954, 9.362, 4.595], [2.527, 9.024, 8.532], [8.1, 7.651, 8.659], [4.127, 4.223, 2.998], [1.073, 9.664, 0.495], [6.536, 0.251, 6.178], [3.794, 6.244, 7.03], [0.701, 7.786, 2.48], [7.709, 5.311, 6.758], [4.016, 0.503, 6.699], [9.967, 3.704, 4.891], [7.964, 9.965, 0.193], [5.441, 9.347, 8.026], [7.727, 9.266, 2.889]], "Si": [[0.326, 3.494, 6.165], [5.478, 0.274, 7.402], [4.785, 3.414, 4.224]]}}, "structure_relaxed_by_dft": {"cubic_cell_side_angstrom": 10.588, "positions_angstrom": {"Al": [[9.462, 5.061, 3.748], [3.376, 6.965, 5.478], [10.39, 4.639, 9.211], [6.516, 2.122, 2.101], [1.989, 8.757, 1.705], [3.529, 5.856, 2.287], [7.636, 4.031, 7.937], [2.397, 2.317, 9.267], [0.485, 6.472, 6.558], [1.105, 6.708, 3.872], [8.099, 1.223, 5.982], [1.641, 10.212, 9.481], [0.955, 4.39, 1.292], [2.996, 1.727, 6.256], [10.143, 1.608, 8.403], [4.953, 2.877, 8.703], [9.004, 10.324, 3.451], [9.188, 7.987, 5.346], [3.886, 0.367, 1.049], [9.865, 10.005, 0.19], [7.198, 4.19, 5.427], [6.639, 9.601, 1.52], [3.97, 3.456, 1.24], [9.882, 7.825, 8.694], [4.793, 7.73, 0.855], [7.867, 8.343, 10.201], [9.6, 1.876, 1.187], [10.127, 6.843, 1.409], [4.15, 8.859, 9.112]], "La": [[7.261, 4.868, 0.642], [0.816, 9.95, 6.483], [6.652, 7.087, 3.412], [1.666, 1.521, 3.324], [3.01, 5.542, 8.971], [4.716, 10.178, 4.306], [6.162, 7.063, 7.186]], "O": [[3.816, 3.309, 10.01], [7.73, 4.758, 3.893], [5.168, 6.081, 1.623], [5.254, 8.706, 2.454], [3.604, 2.481, 4.795], [0.517, 5.244, 2.874], [8.566, 1.144, 4.323], [9.578, 7.97, 0.131], [9.87, 0.274, 1.961], [9.4, 0.768, 7.079], [4.552, 7.18, 9.584], [9.831, 1.26, 10.124], [0.387, 2.807, 1.704], [8.107, 2.644, 1.555], [5.726, 3.329, 1.099], [2.874, 6.371, 3.848], [3.036, 7.396, 1.319], [5.839, 1.394, 8.563], [1.27, 1.093, 8.372], [4.763, 7.993, 5.189], [4.426, 9.448, 0.156], [6.65, 7.838, 0.672], [1.659, 7.499, 5.614], [2.423, 0.145, 5.069], [6.041, 4.248, 8.699], [5.445, 4.46, 5.27], [0.288, 6.247, 8.424], [8.646, 4.3, 9.365], [1.238, 3.664, 9.664], [2.661, 4.763, 1.142], [5.945, 2.366, 3.748], [3.387, 2.741, 7.736], [7.533, 2.828, 6.558], [1.224, 4.891, 6.395], [5.744, 0.573, 1.66], [1.259, 2.221, 5.892], [3.404, 1.924, 1.86], [10.082, 6.484, 4.822], [2.893, 10.106, 2.406], [8.748, 6.229, 2.28], [10.028, 7.93, 6.891], [10.472, 9.511, 8.963], [10.194, 3.319, 7.675], [7.513, 7.775, 5.413], [10.532, 5.466, 0.323], [2.879, 0.817, 10.157], [9.953, 9.361, 4.6], [2.545, 9.077, 8.478], [8.089, 7.606, 8.676], [4.114, 4.216, 2.976], [1.085, 9.633, 0.485], [6.695, 0.17, 6.236], [3.798, 6.258, 7.021], [0.679, 7.797, 2.483], [7.706, 5.311, 6.737], [4.216, 0.485, 6.674], [9.943, 3.763, 4.927], [7.975, 9.976, 0.2], [5.517, 9.336, 8.118], [7.701, 9.315, 2.908]], "Si": [[0.346, 3.537, 6.169], [5.62, 0.245, 7.447], [4.781, 3.419, 4.215]]}}, "run_times": ["melt and quench on the learned potential PET-MAD-S 1.6 (with VASP's single points, to correct its pressure), 6 runs (99 to 104 atoms): 3,023 to 7,752 s each on 4 vCPUs (AMD EPYC).", "r²SCAN+rVV10 relaxation in VASP, 6 runs (99 to 104 atoms): 223 to 892 s each on 16 vCPUs (AMD EPYC).", "r²SCAN response to a field in VASP, 4 runs (99 to 104 atoms): 893 to 1,192 s each on 16 vCPUs (AMD EPYC, Intel Xeon).", "r²SCAN+rVV10 force constants in VASP, 4 runs (99 to 104 atoms): 502 to 995 s each on 16 vCPUs (AMD EPYC).", "r²SCAN+rVV10 elastic constants in VASP, 6 runs (99 to 104 atoms): 426 to 1,686 s each on 16 vCPUs (AMD EPYC, Intel Xeon).", "HSE06 levels in VASP, 4 runs (99 to 104 atoms): 95 to 282 s each on 16 vCPUs (AMD EPYC, Intel Xeon).", "r²SCAN optical spectrum in VASP, 4 runs (99 to 104 atoms): 353 to 1,542 s each on 16 vCPUs (AMD EPYC, Intel Xeon)."]}